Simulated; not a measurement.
{"step": "BHCl* → BCl* + H*", "face": "Co(0001)", "about": "Part of a network of reactions for the thermal atomic layer deposition of Co on itself. The slab was cut from the crystal at rev-vdW-DF2's lattice (a = 2.478, c = 4.003 Å), and is 6.0 Å thick, with its lowest 50% of atoms held. It's a magnet in rev-vdW-DF2, with up to 1.7 μB on an atom, and the learned potentials that proposed its structures take no spin. In rev-vdW-DF2's tests of this slab with Cl, CO and an adatom, a finer k-mesh than the energies' moved an energy of adsorption by up to 0.02 eV (1.2%), a wider cell (where the site was the same) by 0.01 eV (0.7%), and more held layers by 0.02 eV (0.9%), where the percentages are of those energies' mean size. r²SCAN+rVV10 makes the clean slab a stronger magnet than rev-vdW-DF2 does (1.80 μB an atom against 1.67), and can stand apart on it: counted from CH₄ and H₂, it puts a C atom 0.67 eV higher, against at most 0.13 on the pure metals without spin.", "method": "Plane-wave PAW DFT in our DFT code. rev-vdW-DF2 made the structures and vibrations, from starts that learned potentials proposed, and r²SCAN+rVV10, optB88-vdW and RPBE are single points on those structures. optB88-vdW is close kin to rev-vdW-DF2, so their agreement shows little, and RPBE has no dispersion, so it binds large fragments too weakly. A star marks what is adsorbed. Each fragment is alone in its cell on a clean face, where a film that grows is crowded and rough. Energies are electronic, with no zero-point energy unless they say so. The slab is Co64, with its lowest 32 atoms held, in a cell of 0.85 nm² by 22.5 Å, with a dipole correction. Its k-mesh is 2×2 shifted for structures and 3×3 shifted for energies, which are extrapolated from a Gaussian smearing of 0.2 eV. Each energy had a search for lower electronic states. rev-vdW-DF2's also tested for a magnet, and the other methods have spin only where it found one. Wavenumbers are with the slab held still, so by the reduced mass the stretch of a bond to one of its atoms is too low, by up to about half where that atom is much the lighter. Reactants and products are each at their lowest found, and apart, from runs that aren't among those timed here. Atoms count as bonded within 1.22 times the sum of their covalent radii plus 0.1 Å, and hollows of different stacking aren't told apart.", "search": "The learned potential PET-MAD began 18 scans and 40 guesses with the bonds half made, and refined the lowest, which it also tried at 24 other places. Another learned potential climbed from 32 copies of the lowest tops. DFT tried 3 of the lowest paths, and a lower one may exist. Moves between sites and conformers are taken to be faster than the step. One calculator jumped between all these structures, which is the likely cause of any warning on its trajectory's energy.", "known_errors": ["Against 15 barriers of small molecules on Ru, Rh, Ir and NiAl, derived from measurements (three are those of functionals that match molecular beams, one of them RPBE), the mean absolute error was 0.41 eV (46% of the mean size) in rev-vdW-DF2, 0.50 (55%) in r²SCAN+rVV10, 0.35 (39%) in optB88-vdW and 0.16 (18%) in RPBE. On average rev-vdW-DF2 put the 7 from the gas 0.56 eV (77%) too low, the 5 splittings on the surface 0.29 eV (31%) too low and the 3 recombinations 0.28 eV (22%) too high. In rev-vdW-DF2, 29 differences between them of over 0.2 eV (0.87 on average) were 58% off, and 86% had the right sign. So rev-vdW-DF2 missed our pass mark (0.2 eV and 25%, with differences under 50% off and 85% right in sign). RPBE met it. Trends between faces are barely tested. No measured case had a halogen, a precursor or a large ligand, or was on Mo or a silicide.", "A random 162 steps were searched again on PET-MAD alone, about three times as hard and from another seed. In rev-vdW-DF2 its top was over 0.1 eV lower (about 14% of a typical barrier) in 24, and that much higher in 11. Only 10 of the lower ones were converged saddles that lead to the products, and those were at most 0.5 eV lower.", "As a test of the program alone, VASP made r²SCAN+rVV10 single points on the same structures for 1099 steps of smaller fragments without spin. Its barriers differed from our DFT code's by a mean 0.004 eV (0.6% of their mean size), and by at most 0.03."], "outcome": "The top is a saddle that was converged on DFT's forces, with a negative curvature along its mode. DFT relaxations from its two sides gave the structures before and after it. Those could stop at 0.05 eV/Å, so either may be a shelf and no true minimum.", "top_above_the_reactants_eV": {"rev-vdW-DF2": 0.05, "r²SCAN+rVV10": 0.1, "optB88-vdW": 0.06, "RPBE": 0.07, "range": "0.05 eV, of values near zero (0.05 eV without RPBE)"}, "reaction_energy_eV": {"rev-vdW-DF2": -0.24, "r²SCAN+rVV10": -0.21, "optB88-vdW": -0.24, "RPBE": -0.23, "range": "0.03 eV, 13% of their mean size (0.03 eV without RPBE)", "signs": "agree"}, "rates": {"about": "By transition-state theory, at kT/h over the highest in free energy of the top and the two sides, with no tunnelling, diffusion or count of equivalent paths. Where two fragments meet, a constant is per site, and is to be multiplied by both coverages. The adsorbate's atoms vibrate harmonically on a rigid slab, with imaginary modes and those under 50 cm⁻¹ raised to that, which understates the entropy of what is loosely bound.", "°C": [200, 300, 400], "forward": {"rev-vdW-DF2_zero_point_change_to_the_top_eV": -0.07, "rev-vdW-DF2_prefactor_over_the_top_at_300_°C_per_s": "1.1e+13", "log10_rate_constant_per_s": {"rev-vdW-DF2": [13.0, 13.1, 13.1], "r²SCAN+rVV10": [12.6, 12.7, 12.8], "optB88-vdW": [13.0, 13.1, 13.1], "RPBE": [12.9, 13.0, 13.1], "range": [0.4, 0.4, 0.3], "range_without_RPBE": [0.4, 0.4, 0.3]}}, "backward": {"rev-vdW-DF2_zero_point_change_to_the_top_eV": -0.04, "rev-vdW-DF2_prefactor_over_the_top_at_300_°C_per_s": "1.7e+13", "log10_rate_constant_per_s": {"rev-vdW-DF2": [10.4, 10.9, 11.4], "r²SCAN+rVV10": [10.2, 10.8, 11.2], "optB88-vdW": [10.3, 10.9, 11.3], "RPBE": [10.4, 11.0, 11.4], "range": [0.2, 0.2, 0.2], "range_without_RPBE": [0.2, 0.1, 0.2]}}}, "in_rev-vdW-DF2": {"apart": {"BHCl*": "B to 3 Co; H to 1 Co", "BCl*": "B to 3 Co", "H*": "H to 3 Co"}, "along_the_path": {"before": {"eV_against_the_top_on_the_structures_mesh": -0.05, "parting_B1–H2_Å": 1.41, "bonded": "B to 3 Co; H to 1 Co"}, "top": {"eV_against_the_top_on_the_structures_mesh": 0.0, "parting_B1–H2_Å": 1.77, "bonded": "B to 3 Co; H to 1 Co"}, "after": {"eV_against_the_top_on_the_structures_mesh": -0.32, "parting_B1–H2_Å": 2.87, "bonded": "B to 3 Co; H to 3 Co"}}, "at_the_top": {"bonds_to_the_slab_Å": {"B1–Co(s)": [1.89, 2.08, 2.09], "H2–Co(s)": [1.51]}, "own_bonds_Å": {"B1–Cl3": 1.75}, "bader_charge_e": -0.19, "bader_charges_e": {"B1": 0.62, "H2": -0.14, "Cl3": -0.68}, "work_function_eV": {"clean": 5.21, "with_it": 5.24}, "d_band_centre_of_the_bonded_atoms_when_clean_eV": -1.39, "moment_of_the_cell_μB": {"clean": 106.89, "with_it": 105.18}, "largest_move_of_a_slab_atom_Å": 0.07, "wavenumbers_cm-1": "503i 58 88 193 214 267 346 911 1894", "structure_Å": "B1 0.00 0.00 1.42; H2 1.54 -0.87 1.45; Cl3 -0.32 0.20 3.13; Co(s) -0.18 1.55 0.03; Co(s) 1.11 -0.63 0.03; Co(s) -1.43 -0.61 0.04"}}, "run_times": ["a search for a fragment's poses with the learned potential PET-MAD (67 atoms): 159 s on 16 vCPUs (AMD EPYC).", "a search for a step's saddles with the learned potential PET-MAD (67 atoms): 464 s on 16 vCPUs (AMD EPYC).", "rev-vdW-DF2 search for a saddle and its ends in our DFT code, with the learned potential PET-MAD choosing the steps, 2 runs (67 atoms): 502 to 802 s each on 16 vCPUs (AMD EPYC, Intel Xeon).", "rev-vdW-DF2 relaxation of a slab in our DFT code (64 atoms): 82 s on 16 vCPUs (Intel Xeon).", "rev-vdW-DF2 single point on a slab in our DFT code, with a search for lower electronic states, 3 runs (64 to 67 atoms): 138 to 294 s each on 16 vCPUs (AMD EPYC, Intel Xeon).", "r²SCAN+rVV10 single point on a slab in our DFT code, with a search for lower electronic states, 2 runs (64 to 67 atoms): 241 to 308 s each on 16 vCPUs (AMD EPYC).", "optB88-vdW single point on a slab in our DFT code, with a search for lower electronic states, 2 runs (64 to 67 atoms): 158 to 277 s each on 16 vCPUs (AMD EPYC, Intel Xeon).", "RPBE single point on a slab in our DFT code, with a search for lower electronic states, 2 runs (64 to 67 atoms): 124 to 149 s each on 16 vCPUs (AMD EPYC).", "searches for saddles and their ends with a learned potential, and not DFT (67 atoms): 11 s on one shared H100.", "rev-vdW-DF2 force constants of an adsorbate by finite differences in our DFT code (67 atoms): 500 s on 16 vCPUs (Intel Xeon)."]}